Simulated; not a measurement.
{"subject": "Diffusion of one F adatom on Zn(0001)", "series": ["Adatoms on Zn(0001), in which the adatom changes", "F adatoms on metals' close-packed faces, in which the substrate's metal changes"], "substrate": "The cell has Zn₆₄ and one adatom, in 10.38 × 10.38 Å at 60°, and is 22.8 Å high. It was cut from the hcp crystal (a = 2.594 Å in r²SCAN+rVV10, and r²SCAN+rVV10's c/a of 1.881), with close-packed rows along x, and its lowest 32 atoms are held. The clean slab was relaxed in each semilocal method, also from one random shake, which found nothing lower by over 0.02 eV. No other reconstruction was tried, whatever the real face does.", "method": {"r²SCAN+rVV10": "Plane-wave PAW in the DFT code, with a cutoff of 570 eV (the middle of a smooth one), 3 × 3 k-points centred on Γ, Gaussian smearing of 0.15 eV extrapolated to zero, and a dipole correction. Sites and saddles were run without spin, unless a test of each found a lower magnetic state. Each site and saddle is converged to 0.03 eV/Å on DFT's own forces, and each saddle's DFT curvature along its path is negative or nearly zero, unless a doubt says otherwise. Forces had an SCF tolerance of 1e-6 eV an atom, which is looser than the default. Each energy had the default, and the program's search for lower electronic states.", "PBEsol": "Converged in the same way at its own lattice constant (+0.1%), with a cutoff of 510 eV. Its points began at r²SCAN+rVV10's, and it had no search of its own for other sites or paths.", "RPBE": "Converged in the same way at its own lattice constant (+3.2%), with a cutoff of 510 eV. Its points began at r²SCAN+rVV10's, and it had no search of its own for other sites or paths.", "search": "The learned potential PET-MAD-S v1.6.0 and then PET-OMAD-S v1.0.0, corrected to this case's 15 r²SCAN+rVV10 points, proposed the structures. From 6 unlike places it found 4 sites and traced 4 paths between sites. Exchange with the surface's atoms isn't covered. Every energy here is DFT's, but which sites a saddle joins, and the stability of each point in other directions, rest on that corrected potential.", "left_out": "The energies have no zero-point or thermal part, and no spin–orbit coupling. The cell is neutral, and the surface has no defects but those named."}, "known_errors": ["Against 87 measured barriers on flat faces, mostly of metals, r²SCAN+rVV10's median error is 26% (0.08 eV), more often too high than too low, which misses our mark of 20%. Between cases that share an adatom or a substrate and differ by over 0.1 eV, it has the right order in 169 of 186 pairs, with a mean error of 47% of the mean difference. The measurements have errors too, and those of different laboratories sometimes differ severalfold. On the 67 that all three have, the median errors are 25% in r²SCAN+rVV10, 26% in PBEsol and 19% in RPBE.", "Against 26 measured adsorption energies of metal atoms, nearly all on metals, r²SCAN+rVV10's median error is 26% (0.53 eV; always guessing the measured median gives 15%), and it binds too strongly in 21. That misses our mark of 10%.", "A harder search from other starts, begun on another potential, was made for 24 random cases of this sort. It changed none of 31 barriers by over 0.03 eV, and 2 more had a value in only one of the searches. Rearranged structures are only met by chance, and it met one over 0.1 eV below the usual search's lowest in 1 of those cases. In one its lowest site was 1.6 eV (20%) higher.", "In 15 random cases on flat metals, two more layers with a finer k-mesh and more vacuum changed barriers by a mean of 0.01 eV (2% of their mean size) and at most 0.03 eV, and adsorption energies by a mean of 0.04 eV (1% or less of their mean size) and at most 0.14 eV. In 1 case the larger cell gave no barrier. In one more the two cells' lowest sites were unlike structures, 2.8 eV apart.", "In 11 random cases on flat metals, a wider cell changed barriers by a mean of 0.01 eV (3% of their mean size) and at most 0.07 eV, and adsorption energies by a mean of 0.04 eV (1% of their mean size) and at most 0.11 eV. In one more the two cells' lowest sites were unlike structures, 1.1 eV apart."], "meanings": "An adsorption energy is from the clean slab and the free atom, and is negative where the atom binds. A barrier for hopping is the highest saddle on the lowest route that was found from the adatom's lowest site to a copy of it, less that site's energy. A structure counts as rearranged, and not as a site, if an atom of the slab has left its place, or if the adatom lies over 2 Å below where it would touch the slab from above (by covalent radii).", "energies_eV": {"barrier for hopping, in the easiest direction": {"r²SCAN+rVV10": 0.068, "PBEsol": 0.054, "RPBE": 0.091}, "adsorption energy": {"r²SCAN+rVV10": -4.09, "PBEsol": -4.366, "RPBE": -3.867}}, "agreement_between_methods": ["The barrier for hopping spans 0.037 eV among these 3 methods, or 52% of their mean size.", "The adsorption energy spans 0.499 eV among these 3 methods, or 12% of their mean size.", "They agree on the sign of each energy that more than one of them gives."], "rates_per_second": {"about": "At 25, 100, 250 and 400 °C, for crossing one copy of that saddle from the site that its barrier counts from, by transition-state theory with no tunnelling or recrossing. Every method takes r²SCAN+rVV10's prefactors, which treat the adatom alone, on a held slab, as a quantum harmonic oscillator. The prefactors haven't been checked against measurements, and an error of 0.1 eV in a barrier changes a rate 49-fold at 25 °C and 5.6-fold at 400 °C.", "hopping, in the easiest direction": {"prefactor": "4.0e12, 3.9e12, 3.9e12, 3.8e12 (from vibrations of 2.5, 6.7 and 10.5 THz at the site, and 5.0 and 9.2 THz across the saddle)", "note": "The barrier is under 3 kT from 25 °C in r²SCAN+rVV10 and PBEsol, and from 100 °C in RPBE. The motion is then no longer by separate hops, and the rate is only a scale.", "r²SCAN+rVV10": "2.8e11, 4.7e11, 8.6e11, 1.2e12", "PBEsol": "4.9e11, 7.3e11, 1.2e12, 1.5e12", "RPBE": "1.2e11, 2.3e11, 5.1e11, 8.0e11", "fastest_over_slowest": "4.2, 3.2, 2.3, 1.9"}}, "routes_in_r²SCAN+rVV10": {"barrier for hopping, in the easiest direction": "Routes of this height span the whole plane. On the corrected potential one of them has 4 moves, of 0.9, 0.9, 0.7 and 0.7 Å, and advances by (-1.3, 2.2) Å."}, "sites_and_saddles_in_r²SCAN+rVV10": {"lowest site": {"place": "a bridge", "nearest_neighbours_A": "2 Zn at 2.01", "height_over_the_clean_slab's_outermost_atom_A": 1.92, "most_displaced_atom_of_the_slab": "Zn, by 0.44 Å", "adatom's_Bader_charge_e": -0.77, "adatom's_Hirshfeld_moment_muB": 0.0, "change_in_the_work_function_eV": 0.5, "atoms_around_the_adatom_A": "F 0.00 0.00 0.00; Zn 0.74 -1.13 -1.48; Zn -0.61 1.21 -1.48; Zn -1.94 -1.12 -1.96; Zn 2.00 1.16 -2.05; Zn -0.59 -3.31 -1.94; Zn -3.16 1.15 -1.94; Zn 3.29 -1.08 -1.93; Zn 0.71 3.38 -1.93; Zn -0.53 -0.31 -3.99"}, "saddle of the hop": {"energy_over_the_lowest_site_eV": 0.068, "place": "an fcc hollow (above no atom of the second layer)", "nearest_neighbours_A": "2 Zn at 2.08, 1 Zn at 2.32", "height_over_the_clean_slab's_outermost_atom_A": 1.68, "most_displaced_atom_of_the_slab": "Zn, by 0.26 Å", "adatom's_Bader_charge_e": -0.78, "adatom's_Hirshfeld_moment_muB": 0.0, "change_in_the_work_function_eV": 0.39, "adatom's_rough_share_of_the_motion_along_the_path": 0.56, "atoms_around_the_adatom_A": "F 0.00 0.00 0.00; Zn -1.36 0.65 -1.43; Zn 1.36 0.65 -1.43; Zn 0.00 -1.68 -1.60; Zn 0.00 2.89 -1.75; Zn -2.60 -1.63 -1.73; Zn 2.60 -1.63 -1.73; Zn 0.00 1.34 -3.95"}}, "clean_surface": {"work_function_eV": {"r²SCAN+rVV10": 3.97, "PBEsol": 3.94, "RPBE": 3.68}, "top_layer's_d_band_centre_from_the_Fermi_level_eV": {"r²SCAN+rVV10": {"Zn": -7.55}}}, "free_atom": {"moment_muB": {"r²SCAN+rVV10": 1.0, "PBEsol": 1.0, "RPBE": 1.0}}, "run_times": ["r²SCAN+rVV10 relaxation of a bulk metal in the DFT code (2 atoms): 10 s on 8 vCPUs (AMD EPYC).", "r²SCAN+rVV10 relaxation of a clean slab (64 atoms): 138 s on 16 vCPUs (AMD EPYC).", "search for sites and paths on the learned potential PET-MAD-S v1.6.0 (65 atoms): 99 s on 8 vCPUs (AMD EPYC).", "r²SCAN+rVV10 single points that steer the search in the DFT code, 2 runs (65 atoms): 11 to 14 s each on one H100.", "search for sites and paths on the learned potential PET-OMAD-S v1.0.0, corrected to the DFT points so far, 3 runs (65 atoms): 76 to 145 s each on 8 vCPUs (AMD EPYC, Intel Xeon).", "r²SCAN+rVV10 points that settle a minimum, and its search for lower states, in the DFT code, 2 runs (65 atoms): 25 to 36 s each on one H100.", "r²SCAN+rVV10 points that settle a saddle, and its search for lower states, in the DFT code, 2 runs (65 atoms): 43 to 47 s each on one H100.", "r²SCAN+rVV10 single point of a clean slab, with the search for lower states, in the DFT code (64 atoms): 18 s on one H100.", "r²SCAN+rVV10 states of a free atom in the DFT code (1 atoms): 36 s on 8 vCPUs (AMD EPYC).", "r²SCAN+rVV10 single points for the adatom's vibrations in the DFT code, 2 runs (65 atoms): 18 to 21 s each on one H100.", "PBEsol relaxation of a bulk metal in the DFT code (2 atoms): 8 s on 8 vCPUs (AMD EPYC).", "PBEsol relaxation of a clean slab, 2 runs (64 atoms): 14 to 156 s each on 16 vCPUs (AMD EPYC).", "PBEsol single point of a clean slab, with the search for lower states, in the DFT code (64 atoms): 13 s on one H100.", "PBEsol states of a free atom in the DFT code (1 atoms): 11 s on 8 vCPUs (AMD EPYC).", "PBEsol points that settle a minimum, and its search for lower states, in the DFT code, 2 runs (65 atoms): 32 s each on one H100.", "PBEsol points that settle a saddle, and its search for lower states, in the DFT code, 2 runs (65 atoms): 33 to 42 s each on one H100.", "RPBE relaxation of a bulk metal in the DFT code (2 atoms): 8 s on 8 vCPUs (AMD EPYC).", "RPBE relaxation of a clean slab, 2 runs (64 atoms): 20 to 102 s each on 16 vCPUs (AMD EPYC, Intel Xeon).", "RPBE single point of a clean slab, with the search for lower states, in the DFT code (64 atoms): 16 s on one H100.", "RPBE states of a free atom in the DFT code (1 atoms): 22 s on 8 vCPUs (AMD EPYC 9755).", "RPBE points that settle a minimum, and its search for lower states, in the DFT code, 2 runs (65 atoms): 25 to 27 s each on one H100.", "RPBE points that settle a saddle, and its search for lower states, in the DFT code, 2 runs (65 atoms): 32 to 38 s each on one H100."]}